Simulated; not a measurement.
{"series": "Wet etching of Si(NH₂)₃–NHSi(CH₃)₃, with 3 further water molecules", "what_changes": "the etchant", "about": "These values are gathered from the members' own records, and the series may have further members that aren't given here. A pair of members is compared in the methods that have both. The methods disagree on it if two put it in opposite orders, each by more than any stated margin, and it's otherwise too close to tell if one is within that margin. Signs are counted likewise. A percentage is null where the mean size is within the margin. Agreement between methods doesn't show that they're right.", "quantities": [{"quantity": "the free-energy barrier at 25 °C, in kJ/mol, as the largest rise from the separate reactants, their complex or an intermediate", "methods_and_checks": ["Each cluster is a free molecule, whose name gives the bond that breaks after a dash, or as atoms 1 and 2 of its SMILES, and one step's rate isn't a film's etch rate. The functionals' values are def2-TZVPD single points by PySCF 2.15.1, in SMD water unless another continuum is named, on B3LYP-D4's structures, which a learned potential proposed, and with B3LYP-D4's vibrations. Any CCSD(T) is Psi4 1.11's DLPNO, with MP2's correction to the basis limit and ωB97M-V's solvation. The separate reactants are the cluster alone, and the etchant with its waters, each at 1 mol/L but for water, which is pure. Every method's barrier is along the path whose top is the lowest found by ωB97M-V, though it may start from a minimum beside that path, and every method's highest free energy is on that same path, which needn't be the lowest by the other methods. These calculations missed their check against measurements. ωB97M-V's barriers are 13 kJ/mol (17%) off on average for molecules in water, and order 49 of 53 clearly different pairs rightly, but its differences are about as far off as the measured ones are large. Against films' etch rates it's 27 kJ/mol (30%) off for Si, Ge and their compounds, and 44 (54%) too low for metals' oxides. It orders only 24 of 35 clear pairs of films rightly, and wrongly makes nitride faster than silica in dilute HF, and Ge slower than Si in H₂O₂.", {"for": ["OH⁻", "H₃O⁺ (hydrolysis)", "water, helped by H₃PO₄"], "about": "Water's own path also runs in such a bath, so a barrier above water's doesn't mean that this etchant slows the step."}, {"for": ["HF with H₃O⁺"], "about": "The etchant's parts start together, and the cost of bringing them together from a dilute bath is left out."}]}, {"quantity": "the path's highest free energy above the separate reactants at 25 °C, in kJ/mol", "methods_and_checks": ["Each cluster is a free molecule, whose name gives the bond that breaks after a dash, or as atoms 1 and 2 of its SMILES, and one step's rate isn't a film's etch rate. The functionals' values are def2-TZVPD single points by PySCF 2.15.1, in SMD water unless another continuum is named, on B3LYP-D4's structures, which a learned potential proposed, and with B3LYP-D4's vibrations. Any CCSD(T) is Psi4 1.11's DLPNO, with MP2's correction to the basis limit and ωB97M-V's solvation. The separate reactants are the cluster alone, and the etchant with its waters, each at 1 mol/L but for water, which is pure. Every method's barrier is along the path whose top is the lowest found by ωB97M-V, though it may start from a minimum beside that path, and every method's highest free energy is on that same path, which needn't be the lowest by the other methods. These calculations missed their check against measurements. ωB97M-V's barriers are 13 kJ/mol (17%) off on average for molecules in water, and order 49 of 53 clearly different pairs rightly, but its differences are about as far off as the measured ones are large. Against films' etch rates it's 27 kJ/mol (30%) off for Si, Ge and their compounds, and 44 (54%) too low for metals' oxides. It orders only 24 of 35 clear pairs of films rightly, and wrongly makes nitride faster than silica in dilute HF, and Ge slower than Si in H₂O₂.", {"for": ["OH⁻", "H₃O⁺ (hydrolysis)", "water, helped by H₃PO₄"], "about": "Water's own path also runs in such a bath, so a barrier above water's doesn't mean that this etchant slows the step."}, {"for": ["HF with H₃O⁺"], "about": "The etchant's parts start together, and the cost of bringing them together from a dilute bath is left out."}], "members": [{"member": "water", "ωB97M-V": 78.3, "PBE0-D3(BJ)": 72.2, "r²SCAN-D4": 66.3, "LC-ωPBE-D3(BJ)": 75.3, "ωB97M-V in C-PCM": 86.4}, {"member": "OH⁻", "ωB97M-V": 71.5, "PBE0-D3(BJ)": 76.4, "r²SCAN-D4": 69.5, "LC-ωPBE-D3(BJ)": 77.8, "ωB97M-V in C-PCM": 81.7}, {"member": "H₃O⁺ (hydrolysis)", "ωB97M-V": -2.2, "PBE0-D3(BJ)": -7.8, "r²SCAN-D4": -13.3, "LC-ωPBE-D3(BJ)": -8.1, "ωB97M-V in C-PCM": -0.5}, {"member": "HF", "ωB97M-V": 7.5, "PBE0-D3(BJ)": 10.0, "r²SCAN-D4": 4.1, "LC-ωPBE-D3(BJ)": 5.8, "ωB97M-V in C-PCM": 21.6}, {"member": "F⁻", "ωB97M-V": 80.6, "PBE0-D3(BJ)": 79.9, "r²SCAN-D4": 71.0, "LC-ωPBE-D3(BJ)": 88.3, "ωB97M-V in C-PCM": 96.6}, {"member": "HF₂⁻", "ωB97M-V": 40.6, "PBE0-D3(BJ)": 40.9, "r²SCAN-D4": 31.2, "LC-ωPBE-D3(BJ)": 40.4, "ωB97M-V in C-PCM": 58.9}, {"member": "HF with H₃O⁺", "ωB97M-V": -30.1, "PBE0-D3(BJ)": -27.7, "r²SCAN-D4": -28.4, "LC-ωPBE-D3(BJ)": -31.3, "ωB97M-V in C-PCM": -30.0}, {"member": "H₃PO₄", "ωB97M-V": 1.2, "PBE0-D3(BJ)": -6.4, "r²SCAN-D4": -6.3, "LC-ωPBE-D3(BJ)": -7.1, "ωB97M-V in C-PCM": 22.2}, {"member": "water, helped by H₃PO₄", "ωB97M-V": 2.4, "PBE0-D3(BJ)": -3.7, "r²SCAN-D4": -3.9, "LC-ωPBE-D3(BJ)": -4.3, "ωB97M-V in C-PCM": 16.3}], "agreement": {"margin": 4.0, "all methods": {"on_each_member's_sign": {"agree": 6, "disagree": 2, "too_close_to_tell": 1}, "on_each_pair's_order": {"agree": 29, "disagree": 1, "too_close_to_tell": 6}}, "PBE0-D3(BJ) against ωB97M-V": {"on_each_member's_sign": {"agree": 6, "disagree": 0, "too_close_to_tell": 3}, "on_each_pair's_order": {"agree": 31, "disagree": 1, "too_close_to_tell": 4}, "mean_difference": -1.78, "mean_absolute_difference_as_percent_of_the_mean_size": 11.5, "mean_absolute_difference_in_changes_between_members_as_percent_of_their_mean_size": 11.4}, "r²SCAN-D4 against ωB97M-V": {"on_each_member's_sign": {"agree": 6, "disagree": 0, "too_close_to_tell": 3}, "on_each_pair's_order": {"agree": 31, "disagree": 0, "too_close_to_tell": 5}, "mean_difference": -6.62, "mean_absolute_difference_as_percent_of_the_mean_size": 20.0, "mean_absolute_difference_in_changes_between_members_as_percent_of_their_mean_size": 11.3}, "LC-ωPBE-D3(BJ) against ωB97M-V": {"on_each_member's_sign": {"agree": 6, "disagree": 0, "too_close_to_tell": 3}, "on_each_pair's_order": {"agree": 31, "disagree": 0, "too_close_to_tell": 5}, "mean_difference": -1.44, "mean_absolute_difference_as_percent_of_the_mean_size": 13.0, "mean_absolute_difference_in_changes_between_members_as_percent_of_their_mean_size": 13.5}, "ωB97M-V in C-PCM against ωB97M-V": {"on_each_member's_sign": {"agree": 6, "disagree": 0, "too_close_to_tell": 3}, "on_each_pair's_order": {"agree": 32, "disagree": 0, "too_close_to_tell": 4}, "mean_difference": 11.5, "mean_absolute_difference_as_percent_of_the_mean_size": 32.9, "mean_absolute_difference_in_changes_between_members_as_percent_of_their_mean_size": 17.7}}}, {"quantity": "the free energy of the whole reaction with the neutral reagent, between separate molecules with no explicit water at 25 °C, in kJ/mol", "methods_and_checks": ["Each cluster is a free molecule, whose name gives the bond that breaks after a dash, or as atoms 1 and 2 of its SMILES, and one step's rate isn't a film's etch rate. The functionals' values are def2-TZVPD single points by PySCF 2.15.1, in SMD water unless another continuum is named, on B3LYP-D4's structures, which a learned potential proposed, and with B3LYP-D4's vibrations. Any CCSD(T) is Psi4 1.11's DLPNO, with MP2's correction to the basis limit and ωB97M-V's solvation. The separate reactants are the cluster alone, and the etchant with its waters, each at 1 mol/L but for water, which is pure.", "Against eight measured equilibria, ωB97M-V's net reactions are 28 kJ/mol (109%) too favourable for the four in which HF replaces a borate's OH, and 6 (47%) off on average for the rest.", {"for": ["HF"], "about": "Against the NBS tables (Wagman et al., J. Phys. Chem. Ref. Data 11, Suppl. 2, 1982), ωB97M-V in SMD hydrates a lone HF 14 kJ/mol (43%) too weakly, and a water 4 kJ/mol (16%) too strongly, which by itself makes the side with HF too high."}], "members": [{"member": "water", "ωB97M-V": -42.0, "PBE0-D3(BJ)": -38.6, "r²SCAN-D4": -45.1, "LC-ωPBE-D3(BJ)": -37.1, "CCSD(T)": -41.1, "ωB97M-V in C-PCM": -47.4}, {"member": "HF", "ωB97M-V": -88.1, "PBE0-D3(BJ)": -83.1, "r²SCAN-D4": -92.2, "LC-ωPBE-D3(BJ)": -83.0, "CCSD(T)": -85.9, "ωB97M-V in C-PCM": -90.5}, {"member": "H₃PO₄", "note": "The form of N[Si](N)(N)OP(=O)(O)O that is used has NH₃(Si) and O(P) in place of the named form's NH₂(Si) and OH(P), since none was found that is clearly lower by ωB97M-V.", "ωB97M-V": -76.6, "PBE0-D3(BJ)": -78.4, "r²SCAN-D4": -82.8, "LC-ωPBE-D3(BJ)": -79.7, "CCSD(T)": -75.8, "ωB97M-V in C-PCM": -68.8}], "agreement": {"margin": 4.0, "all methods": {"on_each_member's_sign": {"agree": 3, "disagree": 0}, "on_each_pair's_order": {"agree": 2, "disagree": 0, "too_close_to_tell": 1}}, "PBE0-D3(BJ) against ωB97M-V": {"on_each_member's_sign": {"agree": 3, "disagree": 0}, "on_each_pair's_order": {"agree": 3, "disagree": 0}, "mean_difference": 2.2, "mean_absolute_difference_as_percent_of_the_mean_size": 4.9, "mean_absolute_difference_in_changes_between_members_as_percent_of_their_mean_size": 14.8}, "r²SCAN-D4 against ωB97M-V": {"on_each_member's_sign": {"agree": 3, "disagree": 0}, "on_each_pair's_order": {"agree": 3, "disagree": 0}, "mean_difference": -4.47, "mean_absolute_difference_as_percent_of_the_mean_size": 6.5, "mean_absolute_difference_in_changes_between_members_as_percent_of_their_mean_size": 6.7}, "LC-ωPBE-D3(BJ) against ωB97M-V": {"on_each_member's_sign": {"agree": 3, "disagree": 0}, "on_each_pair's_order": {"agree": 2, "disagree": 0, "too_close_to_tell": 1}, "mean_difference": 2.3, "mean_absolute_difference_as_percent_of_the_mean_size": 6.3, "mean_absolute_difference_in_changes_between_members_as_percent_of_their_mean_size": 17.8}, "CCSD(T) against ωB97M-V": {"on_each_member's_sign": {"agree": 3, "disagree": 0}, "on_each_pair's_order": {"agree": 3, "disagree": 0}, "mean_difference": 1.3, "mean_absolute_difference_as_percent_of_the_mean_size": 1.9, "mean_absolute_difference_in_changes_between_members_as_percent_of_their_mean_size": 3.0}, "ωB97M-V in C-PCM against ωB97M-V": {"on_each_member's_sign": {"agree": 3, "disagree": 0}, "on_each_pair's_order": {"agree": 3, "disagree": 0}, "mean_difference": 0.0, "mean_absolute_difference_as_percent_of_the_mean_size": 7.5, "mean_absolute_difference_in_changes_between_members_as_percent_of_their_mean_size": 28.6}}}]}